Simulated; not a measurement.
{"formula": "FeNiP", "space_group": "P4/nmm", "property": "magnetic ground state among collinear orders", "method": {"name": "r²SCAN", "program": "dft", "known_error": "On metals of V to Ni other than oxides and halides in our tests, it told rightly whether a magnet has a net moment or is an antiferromagnet in 82 of 96, made strong magnets' net moments 14% too large on average, and gave moments to 13 of 22 that have no magnetic order. Its competing phases and elements may have used any of our builds. Put on one zero, their energies agreed within 0.13 meV per atom in nine of ten, but about one magnetic run in fifty ended in another state."}, "notes": ["The moments are spins alone, and a site's is that within a sphere whose radius is about 0.4 of its atom's shortest bond.", "r²SCAN puts the magnetic metals Cr, Fe and Co too low in energy beside many of their compounds, so one that has been made can seem unstable, most of all where that element is among its competing phases.", "Plain r²SCAN's moments in the antiferromagnetic metals that we tested were about right where the measured ones are large, but 1 to 2 μB too high where those are about 2 μB or less. Plain r²SCAN also gives moments, small or large, to many metals that have no magnetic order."], "caution": "Some of these results are doubtful; see the notes after them.", "structure": {"origin_choice": 2, "cell": {"a": 3.443, "c": 5.761}, "sites": [["Fe", "2c", 0.25, 0.25, 0.3648], ["Ni", "2a", 0.75, 0.25, 0], ["P", "2c", 0.25, 0.25, 0.7468]], "relaxed_in": "r²SCAN", "starting_structure": "a calculated one from the Alexandria database"}, "values": {"magnetic_order": "antiferromagnetic", "kind_of_order_is_decided_in_this_method": true, "net_moment_μB_per_formula_unit": 0.0, "site_moments_μB": {"Fe": [2.48, -2.48]}, "list_of_orders": [{"order": "the ground state's order (spins opposed in all of the Fe–Fe pairs at 2.89 Å, none at 3.45 Å, all at 4.84 Å and none at 4.88 Å)", "energy_meV_per_magnetic_atom": -140}, {"order": "spins opposed in all of the Fe–Fe pairs at 2.89 Å, none at 3.45 Å, none at 4.84 Å and none at 4.88 Å", "energy_meV_per_magnetic_atom": -71}, {"order": "spins opposed in half of the Fe–Fe pairs at 2.89 Å, all at 3.45 Å, half at 4.84 Å and none at 4.88 Å", "energy_meV_per_magnetic_atom": -66}, {"order": "spins opposed in half of the Fe–Fe pairs at 2.89 Å, half at 3.45 Å, half at 4.84 Å and all at 4.88 Å", "energy_meV_per_magnetic_atom": -56}, {"order": "parallel spins", "energy_meV_per_magnetic_atom": 0}]}, "ground_state": {"method": "r²SCAN", "program": "dft", "energy_above_hull_meV_per_atom": 31}, "notes_on_the_results": {"notes": ["By their coarse meshes of k-points, the list's energies can be several meV off.", "The crystal lies 31 meV per atom above another structure of this formula, one built by analogy with a form of FeCoP, in space group Pnma.", "Another structure of this formula, one from the Materials Project in space group P-62m, lies 19 meV per atom below the crystal.", "Spins are opposed in all of the Fe–Fe pairs at 2.89 Å and in none at 3.44 Å. The spins form alternating (100) layers, 1.7 Å apart.", "This is the lowest state found from 15 collinear starts. The list's distances and energies, per Fe, are from rougher runs with fewer k-points, on the structure relaxed from parallel spins. With the two compared states relaxed and with the full k-points, this state lies 146 meV per Fe below parallel spins. The list leaves out further states, from −52 up."]}}